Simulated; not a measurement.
{"formula": "Ca2Sb", "space_group": "I4/mmm", "property": "point defect", "of": {"defect": "Sn on Sb's site"}, "method": {"name": "r²SCAN+rVV10 supercell at one k-point, searched from several starting structures in PBEsol, corrected for its size, and set against HSE06's band edges", "program": "VASP 6.6.1, with our DFT code for the band edges and the permittivity, and pydefect 0.10.1 for the correction", "known_error": "Twenty-four acceptors' levels were 0.26 eV from measured ones on average, and mostly too deep; formation energies were 0.5 eV off for Schottky and Frenkel pairs, nearly all in halides, and a like calculation of neutral oxygen vacancies was 0.8 eV off; those tests had no host whose gap r²SCAN closes."}, "notes": ["Charges from +1 to −1 were calculated, in a supercell of 48 atoms whose images lie 9.5 Å apart. There, at one mean-value k-point, away from Γ, VASP relaxed eight defect structures with PBEsol, and then, with r²SCAN+rVV10, the best at each charge that the defect held. A relaxation stops, often at its first step in the second functional, once it is predicted to gain under 4 meV more in the first or 8 meV in the second, and that gain is counted. One that runs out of steps may have up to 50 meV left. The size correction (after Kumagai and Oba) uses a static permittivity of 17 to 20 by axis, from our DFT code's perturbation theory with r²SCAN. That functional gives this crystal a direct gap of only 0.19 eV, so the permittivity is a rough one, from a coarse k-mesh that avoids the points of high symmetry.", "Only the nearest neighbours are listed, so longer bonds may be left out."], "caution": "Some of these results are doubtful; see the notes after them.", "structure": {"cell": {"a": 4.74, "c": 16.645}, "sites": [["Ca", "4c", 0, 0.5, 0], ["Ca", "4e", 0, 0, 0.1752], ["Sb", "4e", 0, 0, 0.3644]], "relaxed_in": "r²SCAN+rVV10", "starting_structure": "a calculated one from the Materials Project"}, "values": {"host_band_gap_eV": 0.43, "stable_charges": [0, -1], "further_charges_may_be_stable": true, "transition_levels": [{"charges": "0/-1", "above_valence_band_eV": null, "below_conduction_band_eV": null}], "formation_energy_with_fermi_level_at_valence_band_top_eV": {"0": null, "-1": 0.76}, "formation_energy_with_fermi_level_in_mid_gap_eV": 0.54, "growth_for_these_energies": {"favours_the_defect": "most", "chemical_potentials_from_elements_at_0_K_eV": {"Sn": -2.29, "Sb": -3.14}, "in_equilibrium_with": ["solid Ca₂Sn from the Materials Project"]}}, "ground_state": {"method": "r²SCAN+rVV10", "program": "our DFT code", "energy_above_hull_meV_per_atom": 0, "magnetic_order": "none"}, "notes_on_the_results": {"notes": ["Aligned by the mean electrostatic potential, HSE06's valence-band top lies 0.19 eV below r²SCAN+rVV10's, and its conduction-band bottom 0.17 eV above r²SCAN+rVV10's, whose gap is 0.08 eV with the supercell's settings. Spin–orbit coupling is left out, and may narrow that gap by up to a few tenths of an eV. Unless it is said below, a deep level stays put while those edges move, so its depth changes by that edge's shift.", "The level (0/−1) isn't settled: at a charge of 0, not every starting structure settled in the search for a distortion that traps its hole. It isn't known whether the defect can turn positive.", "At a charge of −1, it has 9 Ca at 3.13 to 3.35 Å, where Sb had 9 Ca at 3.15 to 3.42 Å.", "These further numbers aren't settled. A state at a charge of 0 isn't counted, since a carrier might trap itself more deeply. If it is counted, then by r²SCAN+rVV10's own states, at 0 and −1, (0/−1) lies 0.10 eV above the valence-band top. A carrier in a wide orbital is counted from its band edge there, and moves with it from r²SCAN to HSE06. The energy of so spread a hole depends on the cell. At its one k-point, the perfect crystal's highest filled level lies 0.03 eV below the valence-band top.", "These numbers aren't settled, and are only for information. With the Fermi level at the valence-band top, the formation energy came out at 0.72 eV or less at a charge of 0. A bound isn't a run's energy, but that of the next charge with a weakly bound carrier added.", "The remaining notes are on the crystal's structure and ground state.", "In r²SCAN+rVV10, a gap as narrow as this crystal's is often half the real one, or less."]}, "run_times": {"this_property": ["Our DFT code, r²SCAN single point, 2 runs (6 atoms): 4 s (75 k-points) and 7 s (243 k-points) on 4 vCPUs (AMD EPYC).", "Our DFT code, r²SCAN single point with band energies, 2 runs (6 atoms, 147 k-points): 8 s (bands at 10 k-points) and 9 s (bands at 67 k-points) on 4 vCPUs (AMD EPYC).", "Our DFT code, HSE06 single point with band energies, 2 runs (6 atoms, 72 k-points): 44 s (bands at 2 k-points) and 61 s (bands at 3 k-points) on 16 vCPUs (Intel Xeon).", "Our DFT code, r²SCAN single point with band energies (6 atoms, 147 k-points, bands at 4 k-points): 11 s on 4 vCPUs (Intel Xeon).", "Our DFT code, r²SCAN DFPT permittivity and Born charges with their ground state (6 atoms, 75 k-points): 7.8 min on 4 vCPUs (Intel Xeon).", "Our DFT code, r²SCAN DFPT Γ-point phonons with their ground state (6 atoms, 75 k-points): 21 min on 4 vCPUs (Intel Xeon).", "pydefect, finite-size charge corrections, 7 runs: 2 to 3 s each on 4 vCPUs (AMD EPYC), summing to 20 s.", "Its runs, timed or not, include those on the perfect crystal, and any on an element, but not those behind its hull of competing phases."]}}